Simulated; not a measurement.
{"formula": "LiScBr4", "space_group": "P2/m", "property": "relaxed structure and formation energy", "method": {"name": "r²SCAN+rVV10", "program": "dft", "known_error": "On layered crystals in our tests, it missed measured formation enthalpies by 0.08 eV per atom and volumes by 1.9% on average. Its competing phases and elements may have used any of our builds. Put on one zero, their energies agreed within 0.13 meV per atom in nine of ten, but about one magnetic run in fifty ended in another state."}, "notes": ["A learned potential took the relaxation's first steps, and DFT finished it. No distortion of lower symmetry was looked for, except any that an order of spins or orbitals brings, so the crystal may be unstable against one.", "The hull is built from a list of measured and predicted phases of these elements, in the same method. Most of those were relaxed by a learned potential and then loosely by DFT, which in a few left the potential's cell as it was.", "In our tests the cohesive energies of 22 transition metals missed by 0.4 eV per atom on average, and a compound carries its elements' errors in proportion.", "A label such as Br1 counts that element's sites, in the structure's order.", "The formation energy is relative to bcc Li, hcp Sc (ferromagnetic in r²SCAN+rVV10, unlike the real metal; the moments lower that metal by about 40 meV per Sc atom) and solid Br₂.", "Our list of phases has no other structure of this formula, so none was compared.", "The gap of a halide in r²SCAN+rVV10 is typically 25 to 35% too narrow, by our tests."], "structure": {"cell": {"a": 6.649, "b": 3.854, "c": 6.211, "beta": 90.72}, "sites": [["Li", "1a", 0, 0, 0], ["Sc", "1e", 0.5, 0.5, 0], ["Br", "2m", 0.3379, 0, 0.7522], ["Br", "2n", 0.1794, 0.5, 0.2357]], "relaxed_in": "r²SCAN+rVV10", "before_relaxation": {"source": "a calculated one from the Alexandria database", "space_group": "P2/m", "cell": {"a": 6.814, "b": 3.881, "c": 6.898, "beta": 90.29}, "sites": [["Li", "1a", 0, 0, 0], ["Sc", "1e", 0.5, 0.5, 0], ["Br", "2m", 0.3437, 0, 0.7738], ["Br", "2n", 0.182, 0.5, 0.2114]]}}, "values": {"formation_energy_eV_per_atom": -1.87, "energy_above_hull_meV_per_atom": 12, "cohesive_energy_eV_per_atom": 3.83, "band_gap_eV": 2.71, "gap_is_direct": false, "least_direct_gap_eV": 2.73, "density_g_per_cm3": 3.88, "volume_Å3_per_atom": 26.52, "magnetic_order": "none", "dimensions_of_bonding": 2, "is_polar": false, "nearest_neighbours_Å": {"Sc–Br": 2.6, "Li–Br": 2.69}, "neighbours": {"Li": "6 Br (4 at 2.69 and 2 at 2.74 Å) [LiBr₆ octahedron, angles 87 to 93°]", "Sc": "6 Br (2 at 2.60 and 4 at 2.68 Å) [ScBr₆ octahedron]", "Br1": "2 Sc at 2.68 Å and 1 Li at 2.74 Å", "Br2": "1 Sc at 2.60 Å and 2 Li at 2.69 Å"}, "shortest_distances_of_other_pairs_Å": {"Li–Sc": 3.84, "Li–Li": 3.85, "Sc–Sc": 3.85}, "lowest_mixture_of_other_formulas": [{"formula": "ScBr3", "space_group": "R-3", "share_of_atoms": 0.667, "formation_energy_eV_per_atom": -1.954, "structure_is_by_analogy": true}, {"formula": "LiBr", "space_group": "Fm-3m", "share_of_atoms": 0.333, "formation_energy_eV_per_atom": -1.736, "structure_is_from": "the Materials Project"}], "energy_above_that_mixture_meV_per_atom": 12}, "notes_on_the_results": {"notes": ["Through its 6 Br, Li shares edges with 2 Li and 4 Sc. Through its 6 Br, Sc shares edges with 4 Li and 2 Sc.", "The strongest bonds, judged by their lengths, form layers, and the shortest contact between those is Br–Br at 3.82 Å.", "No moments survive from a start with parallel spins.", "The band gap is indirect, from the zone-boundary point k = (0.5, 0, 0) to Γ. The least direct gap lies at the zone-boundary point k = (0.5, 0, 0). Here k is in the reciprocal axes of the conventional cell."]}, "run_times": {"relaxation_and_ground_state": ["The learned potential PET-MAD, first guess at the structure, which DFT may not use (6 atoms): 16 s on 4 vCPUs (AMD EPYC).", "r²SCAN+rVV10 single point (6 atoms, 54 k-points, spin-polarised): 5 s on 4 vCPUs (Intel Xeon 6975P-C).", "r²SCAN+rVV10 relaxation, 2 runs (6 atoms): 7 s (54 k-points, 7 steps) and 20 s (224 k-points, 4 steps) on 4 vCPUs (Intel Xeon).", "r²SCAN+rVV10 single point with band energies, 2 runs (6 atoms, 60 k-points): 3 s (bands at 10 k-points) and 11 s (bands at 117 k-points) on 4 vCPUs (Intel Xeon).", "Together these used 4.1 vCPU-minutes."]}}